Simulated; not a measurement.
{"formula": "LaScO3", "space_group": "I4/mcm", "property": "electric field gradients and quadrupole couplings", "method": {"name": "r²SCAN", "program": "dft", "known_error": "In our tests on 74 crystals, 83 quadrupole couplings of various elements lay typically 10% from the measured ones, and within 25% four times in five, though small ones can be far off."}, "notes": ["The gradients are for atoms at rest. Vzz is the tensor's principal value of largest size. A coupling is the size of eQVzz/h, for the isotope's tabulated quadrupole moment Q (Stone, IAEA, INDC(NDS)-0833, 2021). A site's number counts its element's sites in the structure's order.", "The remaining notes are on the crystal's structure and ground state.", "The gap in r²SCAN is typically 20 to 30% too narrow, by our tests."], "values": {"sites": {"La": {"Vzz_1e21_V_per_m2": -24.5, "asymmetry": 0.0, "isotope": "139La", "quadrupole_coupling_size_MHz": 122, "highest_NQR_line_MHz": 26.1}, "Sc": {"Vzz_1e21_V_per_m2": -2.45, "asymmetry": 0.0, "Vzz_axis": "along c (towards a neighbouring O)", "isotope": "45Sc", "quadrupole_coupling_size_MHz": 13.0, "highest_NQR_line_MHz": 2.79}, "O1": {"Vzz_1e21_V_per_m2": -4.16, "asymmetry": 0.0, "isotope": "17O", "quadrupole_coupling_size_MHz": 2.58, "highest_NQR_line_MHz": 0.773}, "O2": {"Vzz_1e21_V_per_m2": 1.59, "asymmetry": 0.46, "isotope": "17O", "quadrupole_coupling_size_MHz": 0.984, "highest_NQR_line_MHz": 0.284}}}, "structure": {"cell": {"a": 5.692, "c": 8.142}, "sites": [["La", "4b", 0, 0.5, 0.25], ["Sc", "4c", 0, 0, 0], ["O", "4a", 0, 0, 0.25], ["O", "8h", 0.1774, 0.6774, 0]], "relaxed_in": "r²SCAN", "starting_structure": "a calculated one from the Alexandria database"}, "ground_state": {"method": "r²SCAN", "program": "dft", "energy_above_hull_meV_per_atom": 49, "magnetic_order": "none"}, "notes_on_the_results": {"notes": ["The remaining notes are on the crystal's structure and ground state.", "The crystal lies 49 meV per atom above another structure of this formula, a measured one (COD 1532823) in space group Pnma."]}, "run_times": {"this_property": ["r²SCAN single point with electric field gradients (10 atoms, 7×7×7 k-mesh): 8 s on 4 vCPUs (AMD EPYC)."]}}